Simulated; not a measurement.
{"material": "amorphous SiO₂/largely crystalline HfO₂ with an oxide layer of 50% Ca and 50% Pr", "family": "dipole layers between amorphous silica and largely crystalline hafnia", "design": {"dopant": "Pr", "codopant": "Ca", "share": 50}, "added_cations_1e14_per_cm2": {"Ca": 3.63, "Pr": 3.63}, "method": "Learned potentials made this structure. NEP89 quenched the two films, and PET-MAD relaxed them, and then, with every mass set to 25 u, melted the middle of the stack at 5000 K, held it at 3200 K for 4.5 ps, cooled it to 1400 K in 9 ps and then to 100 K, and relaxed it. r²SCAN in our DFT code at 500 eV (PAW, Γ point, dipole correction) then relaxed it for up to 12 steps, towards 0.12 eV/Å. Atoms tagged 0 stayed where the potentials put them, and those tagged 2 moved as one body. The undoped stacks' and crystalline oxides' values were calculated beforehand in our DFT code, with the same PAW files. A threshold shift is the vacuum step of a blank, which is the same stack with a layer of HfO₂, less this stack's. The learned potential is poor for open 4f shells, so it melted La in place of Pr, and only the DFT relaxation tells the two apart. There Pr is trivalent, with its 4f electrons held in the core, so their levels are left out of the gap.", "check_against_measurements": "This method missed its check: for six elements, differences between mean shifts were 0.32 V off, where 0.25 was allowed and predicting no change gives 0.44. That supports a large change's direction, and not its size. The other quantities are unchecked. No measured shift was compared for Ca. No measured shift was compared for Pr.", "limits": "There is no silicon channel, gate metal or fixed charge, and the layer was put at the interface by hand. The potentials have no explicit long-range electrostatics. PET-MAD's energies favour large dipoles more than r²SCAN's do, so it probably exaggerates differences between layers. The slab's free faces can set its gap. The melt's height is fixed by an assumed volume for each oxide, which the added thickness mostly repeats.", "note": "This is one small glass. Its step scatters from glass to glass by 0.6 to 1.2 V, depending on the layer, so only the mean of many is a prediction. A state's shares are as our DFT code divides it among the atoms, and another division would give other shares.", "caution": "Some of these results are doubtful; see the notes after them.", "zero_of_the_shifts": "The blank only adds HfO₂ to HfO₂, which should shift nothing, yet its vacuum step lies 0.26 ± 0.05 V from that of the stack with no layer, for an unknown cause. So the zero of these shifts is unsure by about that much, and those from the blank were mostly more negative than the measured ones.", "threshold_shift_of_all_cells_V": {"mean": -0.807, "standard_error": 0.086, "cells": 125, "mean_from_the_stack_with_no_layer": -0.549}, "r2SCAN": {"vacuum_step_hafnia_less_silica_eV": -1.135, "slab_gap_eV": 4.054, "highest_filled_state_shares": {"O": 0.95, "Si": 0.02, "Hf": 0.01, "Ca": 0.01, "Pr": 0.01}, "lowest_empty_state_shares": {"O": 0.39, "Si": 0.0, "Hf": 0.61, "Ca": 0.0, "Pr": 0.0}, "threshold_shift_V": -0.414, "largest_force_left_eV_per_angstrom": 0.091, "dopants": {"Ca": {"effective_coordination_number": 5.6, "oxygen_bond_angstrom": 2.359, "share_of_its_oxygens_on_Si": 0.48, "share_of_its_oxygens_on_Hf": 0.57}, "Pr": {"effective_coordination_number": 5.16, "oxygen_bond_angstrom": 2.404, "share_of_its_oxygens_on_Si": 0.72, "share_of_its_oxygens_on_Hf": 0.39}}, "Si_O_Si_bridges": 40, "oxygens_on_one_Si": 16, "O_O_bonds": 0}, "structure_from_the_learned_potentials": {"cell_angstrom": [10.5, 10.5, 29.0], "elements": "O O Si O O O O O O O Si O O O Si Si O O Si Si O O Si Si O O Si O Si Si O Si Si Si Si Si O Si Si O Si O Si O O O O O Si O O O O O O Si O O O O O O O Si O O Si O O O O O Hf O O Hf O O O O O Hf Hf Hf O Hf O O O O Hf O O O Hf O O Hf Hf O O O O O O O Hf O O O Hf Hf Hf O O O O O O O O Hf O O O Hf Hf Hf O Hf O Hf O O Hf O O O O Hf Hf Hf O O O O O Ca O Pr Pr O O Pr Ca Pr O O O Ca Ca O", "tags": "010111010010110100001001011111000111000000000101000011110111110111111000211212212211112222212211112211211212211121122121221121121222211211221221111111111111111111", "positions_angstrom": [[8.918, 8.432, 8.303], [4.677, 8.905, 13.675], [9.775, 1.052, 7.069], [7.838, 10.13, 10.112], [7.087, 7.671, 10.227], [3.238, 9.664, 9.789], [4.837, 8.443, 7.901], [9.391, 8.16, 10.906], [6.283, 1.078, 8.517], [0.777, 1.049, 6.482], [6.618, 1.45, 15.45], [5.702, 6.305, 5.473], [0.284, 2.896, 10.596], [4.854, 6.626, 9.899], [7.134, 6.383, 6.345], [3.165, 8.359, 13.436], [3.78, 4.45, 5.218], [2.109, 9.531, 5.357], [1.842, 8.138, 6.198], [5.511, 2.351, 7.871], [2.138, 2.654, 16.901], [2.535, 3.349, 7.171], [4.111, 5.93, 5.868], [7.973, 3.863, 10.372], [6.579, 3.515, 7.648], [3.07, 6.864, 12.784], [0.559, 1.459, 9.801], [2.288, 4.306, 9.651], [0.114, 7.158, 11.318], [8.325, 8.617, 9.785], [4.159, 5.885, 7.492], [8.142, 3.76, 7.37], [2.794, 3.078, 8.74], [1.5, 1.976, 15.486], [1.086, 4.366, 10.728], [2.642, 5.379, 13.366], [8.94, 2.442, 6.77], [2.239, 0.499, 6.055], [9.228, 8.556, 6.712], [8.087, 7.658, 5.943], [5.133, 6.892, 8.336], [8.111, 5.044, 6.345], [3.501, 2.99, 5.907], [4.367, 2.756, 8.94], [4.866, 2.257, 6.397], [1.679, 4.53, 12.237], [2.849, 6.98, 5.55], [6.642, 4.86, 10.406], [3.508, 9.333, 8.23], [3.264, 0.193, 7.336], [6.653, 6.576, 7.887], [2.259, 8.384, 7.767], [7.962, 1.639, 16.387], [1.385, 8.023, 10.775], [1.853, 2.627, 19.597], [2.024, 9.491, 10.866], [0.204, 7.961, 6.255], [8.62, 4.184, 11.793], [7.485, 2.304, 10.433], [6.178, 6.558, 12.357], [2.715, 9.584, 12.333], [2.162, 8.511, 14.661], [8.663, 4.085, 8.881], [6.758, 0.886, 10.109], [0.887, 0.177, 10.758], [0.252, 2.853, 14.95], [6.212, 6.39, 10.775], [1.971, 1.751, 9.1], [5.719, 0.562, 11.294], [9.102, 10.183, 6.46], [2.8, 1.732, 5.124], [9.939, 0.973, 8.689], [10.402, 7.969, 23.449], [7.47, 4.718, 17.921], [8.681, 4.861, 20.172], [6.902, 2.721, 23.451], [1.689, 5.142, 20.285], [1.655, 4.014, 23.823], [3.402, 1.246, 22.062], [5.336, 1.371, 16.491], [10.4, 9.221, 21.865], [3.402, 2.72, 23.449], [5.304, 0.997, 18.483], [10.426, 8.995, 19.781], [8.054, 4.738, 14.71], [8.87, 6.315, 18.52], [8.652, 1.576, 23.876], [3.402, 6.497, 22.064], [6.903, 6.496, 22.063], [8.651, 9.264, 23.823], [8.652, 5.384, 22.351], [8.64, 10.333, 20.171], [10.403, 6.498, 22.06], [1.651, 1.574, 23.874], [1.486, 1.045, 18.155], [5.13, 7.99, 19.8], [3.389, 0.22, 18.316], [0.124, 3.728, 19.783], [3.402, 7.97, 23.451], [5.152, 1.574, 23.875], [1.558, 10.395, 20.118], [9.952, 2.332, 18.485], [10.402, 1.247, 22.063], [10.285, 10.252, 18.19], [7.938, 7.762, 14.711], [5.153, 6.824, 23.875], [8.551, 0.823, 18.281], [6.901, 9.22, 21.867], [10.401, 3.971, 21.869], [3.076, 7.867, 18.087], [6.937, 8.792, 19.716], [6.813, 3.928, 19.623], [6.904, 7.969, 23.45], [1.676, 7.849, 20.202], [0.122, 5.017, 18.32], [5.148, 4.015, 23.824], [8.649, 4.016, 23.825], [7.182, 2.024, 19.223], [6.902, 1.247, 22.064], [5.145, 10.472, 20.24], [8.654, 6.824, 23.876], [5.152, 0.134, 22.35], [7.199, 7.353, 17.942], [5.466, 5.681, 15.999], [3.402, 3.97, 21.866], [3.41, 3.966, 19.721], [7.389, 6.227, 15.829], [1.651, 0.134, 22.348], [0.061, 7.611, 18.184], [5.152, 5.384, 22.351], [5.151, 9.264, 23.824], [8.651, 0.135, 22.35], [6.902, 3.969, 21.868], [3.186, 5.136, 18.13], [3.37, 9.098, 19.709], [1.65, 9.265, 23.822], [2.794, 1.918, 14.485], [6.852, 10.118, 18.159], [3.402, 9.219, 21.866], [10.402, 2.72, 23.451], [1.706, 6.532, 18.687], [1.651, 5.384, 22.351], [1.651, 6.824, 23.876], [3.972, 4.507, 13.619], [5.19, 5.082, 20.184], [0.191, 5.714, 10.51], [10.439, 6.9, 12.892], [6.504, 4.384, 13.115], [8.709, 7.745, 20.017], [6.934, 8.752, 13.048], [4.113, 3.769, 15.86], [1.065, 0.58, 16.192], [6.639, 0.202, 14.408], [4.469, 0.827, 13.307], [4.987, 6.595, 18.037], [0.238, 7.532, 15.146], [5.996, 2.644, 14.487], [4.876, 2.932, 18.842], [1.659, 5.539, 14.656], [10.062, 4.459, 13.479], [9.293, 3.655, 16.5], [9.302, 6.134, 16.508]]}, "structure_after_r2SCAN": {"cell_angstrom": [10.5, 10.5, 29.0], "elements": "O O Si O O O O O O O Si O O O Si Si O O Si Si O O Si Si O O Si O Si Si O Si Si Si Si Si O Si Si O Si O Si O O O O O Si O O O O O O Si O O O O O O O Si O O Si O O O O O Hf O O Hf O O O O O Hf Hf Hf O Hf O O O O Hf O O O Hf O O Hf Hf O O O O O O O Hf O O O Hf Hf Hf O O O O O O O O Hf O O O Hf Hf Hf O Hf O Hf O O Hf O O O O Hf Hf Hf O O O O O Ca O Pr Pr O O Pr Ca Pr O O O Ca Ca O", "tags": "010111010010110100001001011111000111000000000101000011110111110111111000211212212211112222212211112211211212211121122121221121121222211211221221111111111111111111", "positions_angstrom": [[8.918, 8.432, 8.303], [4.828, 8.75, 13.498], [9.775, 1.052, 7.069], [7.824, 10.088, 10.114], [7.101, 7.615, 10.238], [3.246, 9.658, 9.786], [4.837, 8.443, 7.901], [9.38, 8.134, 10.925], [6.283, 1.078, 8.517], [0.777, 1.049, 6.482], [6.796, 1.202, 15.241], [5.702, 6.305, 5.473], [0.291, 2.888, 10.583], [4.858, 6.606, 9.896], [7.134, 6.383, 6.345], [3.29, 8.227, 13.373], [3.78, 4.45, 5.218], [2.109, 9.531, 5.357], [1.842, 8.138, 6.198], [5.511, 2.351, 7.871], [2.309, 2.355, 16.713], [2.535, 3.349, 7.171], [4.111, 5.93, 5.868], [7.975, 3.833, 10.355], [6.579, 3.515, 7.648], [3.127, 6.754, 12.688], [0.569, 1.447, 9.802], [2.282, 4.321, 9.612], [0.142, 7.143, 11.296], [8.323, 8.584, 9.783], [4.159, 5.885, 7.492], [8.142, 3.76, 7.37], [2.794, 3.078, 8.74], [1.645, 1.766, 15.272], [1.093, 4.356, 10.698], [2.7, 5.291, 13.321], [8.94, 2.442, 6.77], [2.239, 0.499, 6.055], [9.228, 8.556, 6.712], [8.087, 7.658, 5.943], [5.133, 6.892, 8.336], [8.111, 5.044, 6.345], [3.501, 2.99, 5.907], [4.367, 2.756, 8.94], [4.866, 2.257, 6.397], [1.726, 4.475, 12.19], [2.849, 6.98, 5.55], [6.611, 4.784, 10.349], [3.508, 9.333, 8.23], [3.264, 0.193, 7.336], [6.653, 6.576, 7.887], [2.259, 8.384, 7.767], [8.134, 1.35, 16.183], [1.383, 8.02, 10.718], [2.122, 2.222, 19.359], [2.044, 9.474, 10.872], [0.204, 7.961, 6.255], [8.636, 4.204, 11.746], [7.551, 2.257, 10.426], [6.222, 6.437, 12.334], [2.754, 9.49, 12.334], [2.403, 8.345, 14.675], [8.663, 4.085, 8.881], [6.777, 0.873, 10.084], [0.916, 0.171, 10.767], [0.402, 2.656, 14.766], [6.215, 6.311, 10.751], [1.976, 1.747, 9.095], [5.674, 0.576, 11.195], [9.102, 10.183, 6.46], [2.8, 1.732, 5.124], [9.939, 0.973, 8.689], [10.69, 7.541, 23.204], [7.688, 4.379, 17.744], [8.965, 4.447, 19.945], [7.189, 2.293, 23.207], [1.98, 4.743, 20.032], [1.942, 3.586, 23.578], [3.689, 0.818, 21.817], [5.497, 0.984, 16.238], [10.688, 8.792, 21.621], [3.689, 2.292, 23.205], [5.569, 0.601, 18.226], [10.706, 8.614, 19.531], [8.173, 4.479, 14.575], [9.139, 5.926, 18.325], [8.94, 1.147, 23.631], [3.689, 6.068, 21.819], [7.19, 6.068, 21.818], [8.938, 8.836, 23.579], [8.94, 4.955, 22.106], [8.923, 9.945, 19.91], [10.69, 6.07, 21.815], [1.938, 1.145, 23.629], [1.744, 0.681, 17.892], [5.41, 7.612, 19.586], [3.641, -0.162, 18.066], [0.401, 3.337, 19.539], [3.69, 7.542, 23.206], [5.439, 1.146, 23.63], [1.827, 9.992, 19.875], [10.189, 1.955, 18.266], [10.689, 0.819, 21.818], [10.553, 9.866, 17.922], [8.173, 7.584, 14.634], [5.44, 6.396, 23.631], [8.812, 0.447, 18.028], [7.188, 8.791, 21.622], [10.688, 3.543, 21.624], [3.366, 7.469, 17.866], [7.214, 8.408, 19.463], [7.075, 3.514, 19.408], [7.191, 7.54, 23.206], [1.948, 7.442, 19.956], [0.378, 4.646, 18.098], [5.435, 3.586, 23.579], [8.936, 3.588, 23.581], [7.435, 1.62, 18.986], [7.19, 0.818, 21.819], [5.416, 10.079, 19.984], [8.942, 6.395, 23.631], [5.439, -0.295, 22.106], [7.461, 7.002, 17.757], [5.696, 5.406, 15.798], [3.689, 3.542, 21.621], [3.679, 3.553, 19.48], [7.595, 6.006, 15.677], [1.938, -0.294, 22.103], [0.342, 7.24, 17.93], [5.439, 4.956, 22.106], [5.438, 8.836, 23.579], [8.938, -0.293, 22.106], [7.189, 3.541, 21.623], [3.464, 4.725, 17.881], [3.643, 8.711, 19.456], [1.937, 8.836, 23.577], [2.942, 1.794, 14.288], [7.124, 9.736, 17.898], [3.689, 8.79, 21.622], [10.689, 2.292, 23.207], [1.98, 6.142, 18.435], [1.938, 4.956, 22.106], [1.938, 6.395, 23.631], [4.021, 4.409, 13.574], [5.453, 4.671, 19.953], [0.202, 5.704, 10.489], [10.52, 6.884, 12.863], [6.51, 4.27, 13.082], [9.002, 7.357, 19.798], [7.122, 8.541, 12.94], [4.258, 3.486, 15.707], [1.227, 0.332, 15.921], [6.868, 0.022, 14.138], [4.614, 0.609, 13.221], [5.257, 6.187, 17.868], [0.394, 7.421, 15.121], [6.12, 2.433, 14.364], [5.143, 2.534, 18.588], [1.71, 5.455, 14.603], [10.135, 4.37, 13.408], [9.435, 3.356, 16.306], [9.514, 5.8, 16.315]]}, "notes_on_the_results": {"known_limit": "Where our DFT code holds a lanthanide's 4f shell in the core, it uses pslibrary's PAW files with an added f projector. That projector was set by agreement with VASP, so a repeat in VASP isn't wholly independent. "}, "run_times": ["melt and quench of 2 cells with the learned potential PET-MAD, 64 runs (162 atoms): 2,072 to 5,404 s each on 4 vCPUs (AMD EPYC, Intel Xeon).", "r²SCAN relaxation in our DFT code, 126 runs (162 atoms): 146 to 1,388 s each on 16 vCPUs (AMD EPYC, Intel Xeon).", "HSE06 single point in our DFT code, 4 runs (162 atoms): 453 to 1,267 s each on 16 vCPUs (AMD EPYC, Intel Xeon)."]}